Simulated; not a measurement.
{"step": "CH2OH* → CH2* + OH*", "face": "NbSi₂(10-12)", "about": "Part of a network of reactions for the thermal atomic layer deposition of NbSi2 on itself. The slab was cut from the crystal at rev-vdW-DF2's lattice (a = 4.810, c = 6.607 Å), and is 7.6 Å thick, with its lowest 52% of atoms held and Si outermost. In rev-vdW-DF2 it had the lowest surface energy, by only 1 to 3%, of 24 endings of 6 low-index faces that aren't polar, each in its smallest cell, at chemical potentials midway between those of the film's equilibria with its two neighbouring solids. In rev-vdW-DF2's tests of this slab with Cl, CO and an adatom, a finer k-mesh than the energies' moved an energy of adsorption by up to 0.006 eV (0.5%), a wider cell (where the site was the same) by 0.01 eV (1.0%), and more held layers by 0.03 eV (2.5%), where the percentages are of those energies' mean size.", "method": "Plane-wave PAW DFT in our DFT code. rev-vdW-DF2 made the structures and vibrations, from starts that learned potentials proposed, and r²SCAN+rVV10, optB88-vdW and RPBE are single points on those structures. optB88-vdW is close kin to rev-vdW-DF2, so their agreement shows little, and RPBE has no dispersion, so it binds large fragments too weakly. A star marks what is adsorbed. Each fragment is alone in its cell on a clean face, where a film that grows is crowded and rough. Energies are electronic, with no zero-point energy unless they say so. The slab is Nb27Si60, with its lowest 45 atoms held, in a cell of 1.53 nm² by 22.5 Å, with a dipole correction. Its k-mesh is 2×2 shifted for structures and 3×3 shifted for energies, which are extrapolated from a Gaussian smearing of 0.2 eV. Each energy had a search for lower electronic states. rev-vdW-DF2's also tested for a magnet, and the other methods have spin only where it found one. Wavenumbers are with the slab held still, so by the reduced mass the stretch of a bond to one of its atoms is too low, by up to about half where that atom is much the lighter. Reactants and products are each at their lowest found, and apart, from runs that aren't among those timed here. Atoms count as bonded within 1.22 times the sum of their covalent radii plus 0.1 Å, and hollows of different stacking aren't told apart.", "search": "The learned potential PET-MAD began 18 scans and 40 guesses with the bonds half made, and refined the lowest, which it also tried at 24 other places. Another learned potential climbed from 32 copies of the lowest tops. DFT tried 4 of the lowest paths, and a lower one may exist. Moves between sites and conformers are taken to be faster than the step. One calculator jumped between all these structures, which is the likely cause of any warning on its trajectory's energy.", "known_errors": ["Against 15 barriers of small molecules on Ru, Rh, Ir and NiAl, derived from measurements (three are those of functionals that match molecular beams, one of them RPBE), the mean absolute error was 0.41 eV (46% of the mean size) in rev-vdW-DF2, 0.50 (55%) in r²SCAN+rVV10, 0.35 (39%) in optB88-vdW and 0.16 (18%) in RPBE. On average rev-vdW-DF2 put the 7 from the gas 0.56 eV (77%) too low, the 5 splittings on the surface 0.29 eV (31%) too low and the 3 recombinations 0.28 eV (22%) too high. In rev-vdW-DF2, 29 differences between them of over 0.2 eV (0.87 on average) were 58% off, and 86% had the right sign. So rev-vdW-DF2 missed our pass mark (0.2 eV and 25%, with differences under 50% off and 85% right in sign). RPBE met it. Trends between faces are barely tested. No measured case had a halogen, a precursor or a large ligand, or was on Mo or a silicide.", "A random 162 steps were searched again on PET-MAD alone, about three times as hard and from another seed. In rev-vdW-DF2 its top was over 0.1 eV lower (about 14% of a typical barrier) in 24, and that much higher in 11. Only 10 of the lower ones were converged saddles that lead to the products, and those were at most 0.5 eV lower.", "As a test of the program alone, VASP made r²SCAN+rVV10 single points on the same structures for 1099 steps of smaller fragments without spin. Its barriers differed from our DFT code's by a mean 0.004 eV (0.6% of their mean size), and by at most 0.03."], "outcome": "The top is a saddle that was converged on DFT's forces, with a negative curvature along its mode. DFT relaxations from its two sides gave the structures before and after it. Those could stop at 0.05 eV/Å, so either may be a shelf and no true minimum.", "top_above_the_reactants_eV": {"rev-vdW-DF2": 0.76, "r²SCAN+rVV10": 0.77, "optB88-vdW": 0.79, "RPBE": 0.68, "range": "0.11 eV, 15% of their mean size (0.03 eV without RPBE)"}, "reaction_energy_eV": {"rev-vdW-DF2": -1.45, "r²SCAN+rVV10": -1.6, "optB88-vdW": -1.43, "RPBE": -1.37, "range": "0.23 eV, 16% of their mean size (0.17 eV without RPBE)", "signs": "agree"}, "rates": {"about": "By transition-state theory, at kT/h over the highest in free energy of the top and the two sides, with no tunnelling, diffusion or count of equivalent paths. Where two fragments meet, a constant is per site, and is to be multiplied by both coverages. The adsorbate's atoms vibrate harmonically on a rigid slab, with imaginary modes and those under 50 cm⁻¹ raised to that, which understates the entropy of what is loosely bound.", "°C": [200, 300, 400], "forward": {"rev-vdW-DF2_zero_point_change_to_the_top_eV": -0.08, "rev-vdW-DF2_prefactor_over_the_top_at_300_°C_per_s": "1.2e+13", "log10_rate_constant_per_s": {"rev-vdW-DF2": [5.7, 7.1, 8.0], "r²SCAN+rVV10": [5.6, 7.0, 8.0], "optB88-vdW": [5.5, 6.9, 7.8], "RPBE": [6.6, 7.8, 8.6], "range": [1.1, 0.9, 0.8], "range_without_RPBE": [0.2, 0.2, 0.2]}}, "backward": {"rev-vdW-DF2_zero_point_change_to_the_top_eV": 0.01, "rev-vdW-DF2_prefactor_over_the_top_at_300_°C_per_s": "2.0e+13", "log10_rate_constant_per_s": {"rev-vdW-DF2": [-10.4, -6.3, -3.3], "r²SCAN+rVV10": [-12.2, -7.7, -4.5], "optB88-vdW": [-10.5, -6.3, -3.4], "RPBE": [-8.8, -4.9, -2.1], "range": [3.4, 2.8, 2.4], "range_without_RPBE": [1.8, 1.4, 1.2]}}}, "in_rev-vdW-DF2": {"apart": {"CH2OH*": "C to 1 Si; O to 1 Nb", "CH2*": "C to 1 Nb and 2 Si; H to 1 Nb", "OH*": "O to 1 Nb and 1 Si"}, "along_the_path": {"before": {"eV_against_the_top_on_the_structures_mesh": -0.04, "parting_C1–O4_Å": 1.58, "bonded": "C to 1 Nb; O to 1 Si"}, "top": {"eV_against_the_top_on_the_structures_mesh": 0.0, "parting_C1–O4_Å": 1.79, "bonded": "C to 1 Nb; O to 1 Si"}, "after": {"eV_against_the_top_on_the_structures_mesh": -1.02, "parting_C1–O4_Å": 3.0, "bonded": "C to 1 Nb and 1 Si; O to 1 Si"}}, "at_the_top": {"bonds_to_the_slab_Å": {"C1–Nb(s)": [2.27], "O4–Si(s)": [1.78]}, "own_bonds_Å": {"C1–H2": 1.1, "C1–H3": 1.1, "O4–H5": 0.98}, "bader_charge_e": -0.77, "bader_charges_e": {"C1": -0.25, "H2": 0.04, "H3": 0.06, "O4": -1.2, "H5": 0.58}, "work_function_eV": {"clean": 4.98, "with_it": 4.56}, "d_band_centre_of_the_bonded_atoms_when_clean_eV": 0.64, "largest_move_of_a_slab_atom_Å": 0.31, "wavenumbers_cm-1": "322i 108 159 193 414 471 561 641 886 1000 1131 1319 2960 3052 3562", "structure_Å": "C1 0.00 0.00 1.31; H2 0.98 0.46 1.51; H3 -0.67 0.11 2.16; O4 0.48 -1.69 1.66; H5 1.39 -1.74 2.04; Nb(s) -1.07 0.14 -0.69; Si(s) 0.36 -1.97 -0.09"}}, "run_times": ["a search for a fragment's poses with the learned potential PET-MAD (92 atoms): 137 s on 16 vCPUs (AMD EPYC).", "a search for a step's saddles with the learned potential PET-MAD (92 atoms): 1,348 s on 16 vCPUs (Intel Xeon).", "rev-vdW-DF2 search for a saddle and its ends in our DFT code, with the learned potential PET-MAD choosing the steps, 2 runs (92 atoms): 658 to 868 s each on 16 vCPUs (AMD EPYC, Intel Xeon).", "rev-vdW-DF2 relaxation of a slab in our DFT code (87 atoms): 33 s on 16 vCPUs (AMD EPYC).", "rev-vdW-DF2 single point on a slab in our DFT code, with a search for lower electronic states, 3 runs (87 to 92 atoms): 16 to 192 s each on 16 vCPUs (AMD EPYC).", "r²SCAN+rVV10 single point on a slab in our DFT code, with a search for lower electronic states, 2 runs (87 to 92 atoms): 126 to 186 s each on 16 vCPUs (AMD EPYC).", "optB88-vdW single point on a slab in our DFT code, with a search for lower electronic states, 2 runs (87 to 92 atoms): 36 to 75 s each on 16 vCPUs (AMD EPYC).", "RPBE single point on a slab in our DFT code, with a search for lower electronic states, 2 runs (87 to 92 atoms): 31 to 37 s each on 16 vCPUs (AMD EPYC).", "searches for saddles and their ends with a learned potential, and not DFT (92 atoms): 6 s on one shared H100.", "rev-vdW-DF2 force constants of an adsorbate by finite differences in our DFT code (92 atoms): 598 s on 16 vCPUs (Intel Xeon)."]}